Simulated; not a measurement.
{"property": "binding of a point defect to a dislocation", "host": "SiC", "host_structure": "zinc-blende", "dislocation": "Lomer edge dislocation", "burgers_vector": "1/2⟨110⟩, 3.08 Å long", "line": "⟨110⟩", "glide_plane": "{001}", "core": "C core", "form": "5/7 ring (rings as seen along the line)", "defect": "Sn in place of Si", "series": ["Substitutes for Si, and its vacancy, at the Lomer edge dislocation (C core) in 3C-SiC, by defect", "Sn in place of Si at the dislocations of 3C-SiC, by dislocation"], "definition": "The defect's energy in the perfect crystal less that at its best place found at the core, each over the same cell without it, so that a positive value means attraction. The defect is defined by the atoms added and removed, and may take any shape. The main value has the Fermi level at the middle of each method's own gap, and on each side the charge that HSE06 makes stable there, among those found. The cores' own bands keep their filling.", "cell": "A periodic cell of 560 atoms, 12.3 Å long along the line, has two straight dislocations of opposite sign. Each lies 15 Å from the nearest other, and the cell was strained to cancel its mean stress, except along the line. The two cores are chemically unlike. One dislocation takes the defect.", "method": "Plane-wave PAW DFT in our DFT code, at 0 K, with no vibrations or spin–orbit coupling. Every run has a cutoff of 330 eV (the middle of its fade, and below the program's default for many elements) and Gaussian smearing of 0.01 eV. r²SCAN relaxed the structures, at its own lattice. The values in HSE06 and a dielectric-dependent r²SCAN hybrid (15.3% exact exchange, which is 1/ε∞ in r²SCAN) are single points on those. Each supercell's energy follows our DFT code's search for lower electronic states, magnetic ones included. The reference is a perfect supercell of 576 atoms with the same length along the line. Forces are under 0.02 eV/Å, at the k-point (¼, ¼, ¼). Charged cells have Kumagai and Oba's correction, with r²SCAN's static permittivity (a mean of 9.8), and the two cells are aligned by the potential at the atoms farthest from the cores. A charge counts only where our own test finds its carriers bound to the defect, and not spread through the cell or along a core. A carrier that only a hybrid's own relaxation would trap is missed.", "search": "At the core the learned potential PET-MAD made 55 relaxations, from unlike sites and from random leaps. At each charge of the main search another learned potential relaxed 33 starts. DFT relaxed 11 structures: the lowest of those and some sites picked for their strain or bonding, and at other charges its own lowest and some with a bond opened. The perfect crystal was searched likewise, with 3 in DFT.", "known_errors": "This kind of calculation missed its small check against measurements. In Si, r²SCAN binds neutral O 44% and neutral B 90% more strongly than measured, and neutral Au 53% more weakly, though measurements average over sites. A weaker check of sites, mostly against images of nitride alloys, passed with 9 of 10: in eight cases in GaN, AlN and diamond (four from one experiment) r²SCAN puts the solute on the observed side of the core, as its size alone would, and in GaN it picks the dislocation that gathers more Al, but not the one that gathers more Mg. Binding energies in other hosts, and the charge levels, are unchecked. In 15 repeats, a cell with 1.8 times the atoms changed r²SCAN's binding by 0.025 eV (3%) on average, and by up to 0.08 eV (20%) for a charged dopant in GaAs. In 5, a longer line changed it by 0.016 eV (1%) on average. In 29 random cases, two searches from different seeds, one twice as wide and neither with exchanges of atoms, gave main values within 0.05 eV in 25. For a vacancy and an interstitial in SiC they differed by 0.6 and 0.7 eV (19 and 66%). In 6 cases the energy at some charge differed by over 0.1 eV, so the other charges and the levels are less sure. On 67 bindings in 14 semiconductors, r²SCAN in VASP differed by 0.024 eV (2%) on average, and at most by 0.18 eV (43%), for Cu in InP. That leaves out five in which VASP ended in another spin state, and those in which it gave no value. In 58 tests of r²SCAN, PBEsol and RPBE on small cells, these settings gave forces within 0.5% of those at 600 eV with the default cores.", "doubts": ["Some of these results are doubtful; see the notes after them."], "charge": {"at_the_core": 0, "in_the_perfect_crystal": 0}, "binding_energy_eV": {"r²SCAN": 1.99, "HSE06": 1.96, "dielectric-dependent r²SCAN hybrid": 2.0}, "agreement": "All find attraction. They span 0.04 eV, or 2% of their mean size.", "by_charge": {"+2": {"r²SCAN at the core": "leaves holes in a band", "r²SCAN in the perfect crystal": "leaves holes in a band"}, "0": {"r²SCAN at the core": "4 C at 2.16–2.23 Å, 0.0 μB", "r²SCAN in the perfect crystal": "4 C at 2.09 Å, 0.0 μB", "binding_eV": {"r²SCAN": 1.99, "HSE06": 1.96}}, "−2": {"r²SCAN at the core": "leaves electrons in a band", "r²SCAN in the perfect crystal": "leaves electrons in a band"}}, "charge_levels": {"about": "Transitions between the charges that count, in eV above the perfect crystal's valence edge, so with no shallow, hydrogen-like ones. HSE06 has only the charges that r²SCAN makes stable in or near its gap, at the core or in the crystal. The core's are given only within the window in which the clean core stays neutral, as judged by the clean array's bands and by opening a bond to trap two carriers.", "r²SCAN": {"crystal's_gap": 1.72, "in_the_perfect_crystal": "none found", "window": [0.34, 1.66], "at_the_core": "none found", "binding_eV_with_the_Fermi_level_at_the_window's_ends": [1.99, 1.99]}, "HSE06": {"crystal's_gap": 2.23, "in_the_perfect_crystal": "none found", "window": [0.34, 2.18], "at_the_core": "none found", "binding_eV_with_the_Fermi_level_at_the_window's_ends": [1.96, 1.96]}}, "by_place": {"about": "r²SCAN's binding at each unlike place that it relaxed, with the charge 0 there and in the perfect crystal. ", "columns": ["x from the core's middle (Å)", "y", "the clean site's volume (% over the crystal's)", "nearest atoms", "binding (eV)"], "rows": [[0.0, -3.0, 19.8, "4 C at 2.16–2.23 Å", 1.99], [2.1, -1.0, 8.5, "4 C at 2.07–2.23 Å", 0.8], [7.6, 5.4, 0.0, "4 C at 2.07–2.11 Å", 0.01, "between the dislocations"], [1.4, 1.4, -6.4, "4 C at 2.03–2.11 Å", -0.98], [0.0, 3.7, -10.2, "4 C at 2.02–2.03 Å", -1.61]]}, "structures_in_r²SCAN": {"about": "Of the main states. Atoms are given in Å from the guest, with z along the line, and at the core y normal to {001}. The crystal's nearest neighbours are 1.89 Å apart. A Löwdin charge depends on its basis, and suits only a comparison of the two places.", "clean_core": {"period_ang": 3.08, "in_6.16_ang_of_line": {"rings_of_3_4_5_or_7_atoms": {"5": 4, "7": 4}, "atoms_without_their_four_usual_neighbours": {"C bonded to 1 C and 3 Si": 4}}, "shortest_and_longest_bonds_ang": {"Si–C": [1.79, 2.07], "C–C": [1.64, 1.64]}, "least_and_greatest_bond_angle_deg": [92, 129]}, "at_the_core": {"ang_from_the_core's_middle": 3.0, "side": "away from the extra half-plane (stretched)", "clean_site's_Voronoi_volume_percent_over_the_crystal's": 19.8, "clean_site's_neighbours": {"C": 4}, "electron's_potential_energy_at_the_clean_site_over_the_far_atoms'_eV": -0.91, "nearest_atoms": "4 C at 2.16–2.23 Å", "ang_off_its_site": 0.11, "host_atoms_that_moved_over_0.3_bonds": 0, "Lowdin_charge_e": 1.02, "moment_added_to_the_cell_muB": 0.0, "atoms": ["Sn 0.00 0.00 0.00", "C 0.00 -1.37 -1.67", "C 0.00 -1.37 1.67", "C 1.97 1.06 0.00", "C -1.97 1.05 0.00", "Si 0.00 -0.13 -3.11", "Si 0.00 -0.13 3.11", "Si -2.05 2.10 1.56", "Si 2.05 2.10 1.56", "Si -2.06 2.10 -1.56", "Si 2.06 2.10 -1.56", "Si -1.58 -2.48 -1.56", "Si -1.58 -2.48 1.56", "Si 1.58 -2.48 -1.56", "Si 1.58 -2.48 1.56", "Si 3.35 -0.23 0.00", "Si -3.35 -0.23 0.00"]}, "in_the_perfect_crystal": {"nearest_atoms": "4 C at 2.09 Å", "ang_off_its_site": 0.0, "host_atoms_that_moved_over_0.3_bonds": 0, "Lowdin_charge_e": 1.09, "moment_added_to_the_cell_muB": 0.0, "relaxation_volume_from_the_cell's_pressure_ang3": 9.6, "atoms": ["Sn 0.00 0.00 0.00", "C 0.99 -0.70 -1.70", "C 0.99 -0.70 1.70", "C 0.00 2.09 0.00", "C -1.97 -0.70 0.00", "Si 0.01 -0.01 3.12", "Si 0.01 -0.01 -3.12", "Si -2.72 -0.01 -1.56", "Si -2.72 -0.01 1.56", "Si -0.90 2.56 -1.56", "Si -0.90 2.56 1.56", "Si 1.80 2.56 0.00", "Si -1.82 -2.55 0.00", "Si 2.71 -0.01 -1.57", "Si 2.71 -0.01 1.57", "Si 0.91 -2.55 1.57", "Si 0.91 -2.55 -1.57"]}}, "notes_on_the_results": {"doubts": ["So whatever happens over about 5 Å from a core may owe more to the cell than to a lone dislocation."]}, "run_times": ["r²SCAN relaxation of the host alone in the dipole's cell, with a search for lower electronic states, in our DFT code (560 atoms): 261 s on 16 vCPUs (AMD EPYC).", "a search of a defect's sites and shapes, with the learned potential PET-MAD, 2 runs (560 to 576 atoms): 243 to 277 s each on 16 vCPUs (AMD EPYC).", "r²SCAN relaxation of the defect in the dipole's cell, with a search for lower electronic states, in our DFT code, 11 runs (560 atoms): 18 to 122 s each on one H100.", "relaxations with a learned potential, and not DFT, 6 runs (560 to 576 atoms): 4 to 6 s each on one shared H100.", "HSE06 single point of the defect in the dipole's cell, with a search for lower electronic states, in our DFT code (560 atoms): 29 s on one H100.", "HSE06 single point of the host alone in the dipole's cell, with a search for lower electronic states, in our DFT code (560 atoms): 32 s on one H100.", "r²SCAN relaxation of carriers that the clean core traps, in the dipole's cell, with a search for lower electronic states, in our DFT code, 2 runs (560 atoms): 290 to 336 s each on 16 vCPUs (AMD EPYC).", "dielectric-dependent r²SCAN hybrid single point of the defect in the dipole's cell, with a search for lower electronic states, in our DFT code (560 atoms): 39 s on one H100.", "dielectric-dependent r²SCAN hybrid single point of the host alone in the dipole's cell, with a search for lower electronic states, in our DFT code (560 atoms): 39 s on one H200.", "r²SCAN relaxation of the host alone in the perfect supercell, with a search for lower electronic states, in our DFT code (576 atoms): 245 s on 16 vCPUs (AMD EPYC).", "r²SCAN relaxation of the defect in the perfect supercell, with a search for lower electronic states, in our DFT code, 3 runs (576 atoms): 21 to 26 s each on one H100.", "HSE06 single point of the defect in the perfect supercell, with a search for lower electronic states, in our DFT code (576 atoms): 30 s on one H100.", "HSE06 single point of the host alone in the perfect supercell, with a search for lower electronic states, in our DFT code (576 atoms): 29 s on one H200.", "dielectric-dependent r²SCAN hybrid single point of the defect in the perfect supercell, with a search for lower electronic states, in our DFT code (576 atoms): 39 s on one H100.", "dielectric-dependent r²SCAN hybrid single point of the host alone in the perfect supercell, with a search for lower electronic states, in our DFT code (576 atoms): 36 s on one H200."]}